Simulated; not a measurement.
{"formula": "K2Ag4S3", "space_group": "C2/m", "property": "point defect", "of": {"defect": "F on S's site", "site": ["S", "4i", 0.354, 0, 0.4595]}, "method": {"name": "r²SCAN supercell at one k-point, searched from several starting structures in PBEsol, corrected for its size, and set against HSE06's band edges", "program": "VASP 6.6.1, with our DFT code for the band edges and the permittivity, and pydefect 0.10.1 for the correction"}, "notes": ["F₂ is taken as no richer than at 1000 K and 1 bar, and all else is at 0 K.", "The remaining notes are on the crystal's structure and ground state.", "r²SCAN puts Cu's and Ag's filled d levels too high, so such a compound's gap is typically 0.6 to 1.1 eV too narrow, and can close."], "caution": "Some of these results are doubtful; see the notes after them.", "structure": {"cell": {"a": 17.573, "b": 4.265, "c": 11.586, "beta": 108.25}, "sites": [["K", "4i", 0.1679, 0, 0.3404], ["K", "4i", 0.3134, 0, 0.1587], ["Ag", "4i", 0.092, 0, 0.0111], ["Ag", "4i", 0.0888, 0, 0.5848], ["Ag", "4i", 0.4777, 0, 0.8677], ["Ag", "4i", 0.4868, 0, 0.6223], ["S", "4i", 0.0332, 0, 0.7753], ["S", "4i", 0.3378, 0, 0.886], ["S", "4i", 0.354, 0, 0.4595]], "relaxed_in": "r²SCAN", "starting_structure": "a measured one from the Crystallography Open Database"}, "values": {"host_band_gap_eV": 0.88, "stable_charges": [1, -1], "further_charges_may_be_stable": true, "transition_levels": [{"charges": "+1/-1", "above_valence_band_eV": 0.77, "below_conduction_band_eV": 0.11}], "formation_energy_with_fermi_level_at_valence_band_top_eV": {"+1": 0.76, "0": 1.61, "-1": 2.3}, "formation_energy_with_fermi_level_in_mid_gap_eV": 1.2, "growth_for_these_energies": {"favours_the_defect": "most", "chemical_potentials_from_elements_at_0_K_eV": {"F": -4.03, "S": -0.61}, "in_equilibrium_with": ["elemental Ag", "solid KAg₅S₃ from the Materials Project", "solid KF from the Materials Project"]}}, "ground_state": {"method": "r²SCAN", "program": "our DFT code", "energy_above_hull_meV_per_atom": 0, "magnetic_order": "none"}, "notes_on_the_results": {"notes": ["Charges from +1 to −1 were calculated, in a supercell of 54 atoms whose images lie 10.9 Å apart. There, at one mean-value k-point, away from Γ, VASP relaxed 13 defect structures with PBEsol, and then, with r²SCAN, the best at each charge that the defect held. A relaxation stops, often at its first step in the second functional, once it is predicted to gain under 4 meV more in the first or 8 meV in the second, and that gain is counted. One that runs out of steps may have up to 50 meV left. The size correction (after Kumagai and Oba) uses a static permittivity of 8 to 22 by axis, from our DFT code's perturbation theory with r²SCAN. That functional gives this crystal a direct gap of only 0.38 eV, so the permittivity is a rough one, from a coarse k-mesh that avoids the points of high symmetry. Of two sites it is on the one that is lowest at a charge of +1, by 0.49 eV in PBEsol. Its other charges were started only there, and on another site its levels may differ.", "Aligned by the mean electrostatic potential, HSE06's valence-band top lies 0.42 eV below r²SCAN's, and its conduction-band bottom 0.09 eV above r²SCAN's, whose gap is 0.37 eV with the supercell's settings. Unless it is said below, a deep level stays put while those edges move, so its depth changes by that edge's shift.", "The level (+1/−1) takes more than one electron at once, but there the charge 0 lies 0.08 eV higher, so near that a negative U isn't shown.", "At a charge of +1, it has 1 Ag at 2.16 Å and 3 K at 2.62 Å, where S had 4 Ag at 2.48 to 3.22 Å and 4 K at 3.13 to 3.33 Å (of which 1 K is now 4.34 Å away and 3 Ag are now 3.53 to 3.97 Å away), and lies 0.8 Å off the site, and 5 Ag atoms have moved 0.6 to 0.7 Å off their sites. At a charge of −1, it has 1 Ag at 2.29 Å and 3 K at 2.50 to 2.53 Å, where S had 4 Ag at 2.48 to 3.22 Å and 4 K at 3.13 to 3.33 Å (of which 1 K is now 4.62 Å away and 3 Ag are now 3.76 to 4.60 Å away), and lies 1.5 Å off the site, and one Ag atom has moved 1.0 Å towards the defect's site.", "The following capture's numbers are only for information, and aren't settled, since its level may in truth be shallow. At a charge of −1 the defect can capture a hole from the valence-band top, which frees 0.69 eV. The atoms then move, by 3.8 amu^½ Å in mass-weighted distance, and give 0.31 eV to phonons, so the emission peaks at 0.38 eV. Of that relaxation, 0.14 eV is the correction for the cell's size, mostly for the ions' polarisation beyond it. The motion and its forces are only those within the cell. By the forces that set off that motion, the phonons' mean energy is 20 meV, and so the Huang–Rhys factor is 16. That makes the band 0.19 eV wide at half its height in the cold, and 0.31 eV at 300 K. The two states' parabolas cross 0.11 eV up, which is the classical barrier to capture without light. Any error in HSE06's gap passes into these energies. This capture is at the level (0/−1), 0.69 eV above the valence-band top and 0.19 eV below the conduction-band bottom. That isn't among the levels above, since the state at a charge of 0 misses being stable by 0.08 eV where it comes nearest. In that state, with one unpaired electron and 38% of the atoms' spin on one S and two Ag, it has 1 Ag at 2.23 Å and 3 K at 2.52 to 2.58 Å, where S had 4 Ag at 2.48 to 3.22 Å and 4 K at 3.13 to 3.33 Å (of which 1 K is now 4.44 Å away and 3 Ag are now 3.70 to 4.43 Å away), and lies 1.2 Å off the site, and one Ag atom has moved 0.8 Å towards the defect's site.", "It didn't settle on every site, so a lower one may have been missed.", "The level (+1/−1) lies so near the conduction-band bottom that the charge −1 may not be stable. Only the nearest neighbours are listed, so longer bonds may be left out."], "on_the_method": {"known_error": "Twenty donors' levels were 0.15 eV from measured ones on average, but the seven deeper than 0.1 eV were 0.4 off and the worst 1.4; formation energies were 0.5 eV off for Schottky and Frenkel pairs, nearly all in halides, and a like calculation of neutral oxygen vacancies was 0.8 eV off."}}, "run_times": {"this_property": ["Our DFT code, r²SCAN single point (18 atoms, 36 k-points): 22 s on 4 vCPUs (Intel Xeon).", "Our DFT code, HSE06 single point, 2 runs (18 atoms, 60 k-points): 3.1 to 3.4 min each on 32 vCPUs (Intel Xeon).", "Our DFT code, r²SCAN single point with band energies (18 atoms, 60 k-points, bands at 4 k-points): 51 s on 4 vCPUs (Intel Xeon).", "Our DFT code, r²SCAN DFPT permittivity and Born charges with their ground state (18 atoms, 25 k-points): 9.2 min on 16 vCPUs (Intel Xeon).", "Our DFT code, r²SCAN DFPT Γ-point phonons with their ground state (18 atoms, 25 k-points): 14 min on 16 vCPUs (AMD EPYC).", "pydefect, finite-size charge corrections, 13 runs: 2 to 4 s each on 4 vCPUs, summing to 33 s.", "Its runs, timed or not, include those on the perfect crystal, and any on an element, but not those behind its hull of competing phases."]}}